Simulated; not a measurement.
{"formula": "Sr2ZnPoO6", "space_group": "C2/m", "property": "orbital make-up of the electronic states", "method": {"name": "r²SCAN, with Löwdin's projections of the states", "program": "our DFT code", "known_error": "In our tests on 61 crystals, our DFT code and VASP agreed within 0.05 eV on a centre and 1 point on a share nine times in ten, but another choice of orbitals often changes a share by 10 to 60% of itself, and typically moves a centre by 0.1 eV, or by 0.3 for an early metal's d and 0.7 for a metal's p."}, "notes": ["Our DFT code projects the states on free atoms' orbitals, made orthogonal by Löwdin's method, and our own script averages over energy, so counts and shares are approximate.", "A shell's centre is the mean energy of the middle 80% of its filled states, over all its element's atoms, and its marks are the means around their 10% and 90% points. Its count includes its share of the bonds, so a formally empty shell has one too.", "What a shell has below the lowest energy that is counted, as in the 2s bands of N, O and F, is left out, so its count can be short.", "In our tests against measurement (in arXiv:1505.05245 and arXiv:2007.11150), r²SCAN put the d states of Zn and Cd 1.6 to 3.2 eV too high.", "Energies are from the valence-band top, and states are counted down to −12 eV, or −17 for Zn 3d. A shell may have gaps between its marks, so its centre is a mean and needn't be a level. Weight in a distant band can pull a mark far out, and the centre too.", "The shares of the highest filled and the lowest empty state are means over any states that are degenerate with them. Those within 0.3 eV can differ, since a flatter band nearby can outweigh that state.", "The empty d shell of Sr is projected on for the shares, and not for the counts.", "The d shell of Sr is wide enough to take in part of the neighbours' states, so its weight in the filled states can be too high.", "These states are calculated without spin–orbit coupling, which would split Po 6p.", "The remaining notes are on the crystal's structure and ground state.", "Nearly all the compounds of Po from which the hull is built are copies of like elements' compounds, so a missing competing phase is likelier than usual.", "The gap of an oxide of Zn, Cd, In or tetravalent Sn in r²SCAN is often half the real one."], "caution": "Some of these results are doubtful; see the notes after them.", "values": {"filled_shells": {"Zn 3d": {"electrons_per_atom": 9.9, "centre_eV": -4.34, "lower_mark_eV": -5.3, "upper_mark_eV": -2.1}, "Po 6p": {"electrons_per_atom": 1.3, "centre_eV": -4.69, "lower_mark_eV": -5.8, "upper_mark_eV": -2.3}, "O 2p": {"electrons_per_atom": 5.2, "centre_eV": -1.86, "lower_mark_eV": -5.0, "upper_mark_eV": -0.5}}, "shares_within_0.3_eV_of_the_valence_band_top_percent": {"O 2p": 86, "Zn 3d": 10, "Sr 4d": 1, "the rest": 2}, "shares_within_0.3_eV_of_the_conduction_band_bottom_percent": {"O 2p": 58, "Sr 4d": 2, "the rest": 40}, "shares_of_the_highest_filled_state_percent": {"O 2p": 84, "Zn 3d": 14, "the rest": 2}, "shares_of_the_lowest_empty_state_percent": {"O 2p": 58, "Sr 4d": 2, "the rest": 40}}, "structure": {"cell": {"a": 9.93, "b": 5.724, "c": 5.8, "beta": 125.64}, "sites": [["Sr", "4i", 0.2508, 0, 0.7436], ["Zn", "2a", 0, 0, 0], ["Po", "2d", 0, 0.5, 0.5], ["O", "4i", 0.2524, 0, 0.1775], ["O", "8j", 0.0412, 0.251, 0.2953]], "relaxed_in": "r²SCAN", "starting_structure": "a guess, made by putting other elements into another crystal's structure, with its cell estimated from like compounds, by learned potentials and a fit to DFT's volumes"}, "ground_state": {"method": "r²SCAN", "program": "our DFT code", "energy_above_hull_meV_per_atom": 0, "magnetic_order": "none"}, "notes_on_the_results": {"notes": ["The rest of the states lies in shells that aren't named, such as most elements' outer s, or in no orbital, as between the atoms. At the conduction-band bottom it is so large that the named shells are a poor description. Most metals' empty p shells aren't projected on, so their neighbours' counts and shares take in part of that weight."]}, "run_times": {"this_property": ["Our DFT code, r²SCAN single point with density of states, 2 runs (10 atoms, 6×6×6 k-mesh, 12×12×12 k-mesh for the density of states): 29 to 57 s each on 16 vCPUs (Intel Xeon).", "Of these, the runs added for the analysis of the shells (methods run: r²SCAN) used 7.7 vCPU-minutes.", "Of these, the runs added for the analysis of the band edges (methods run: r²SCAN) used 15 vCPU-minutes.", "A calculation may also rest on runs that weren't added for it."]}}